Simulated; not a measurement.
{"formula": "CuScW2O8", "space_group": "C2/c", "property": "relaxed structure and formation energy", "method": {"name": "r²SCAN", "program": "dft", "known_error": "On oxides and halides in our tests, it missed measured formation enthalpies by 0.07 eV per atom and volumes by 1% on average. Its competing phases and elements may have used any of our builds. Put on one zero, their energies agreed within 0.13 meV per atom in nine of ten, but about one magnetic run in fifty ended in another state."}, "notes": ["A learned potential took the relaxation's first steps, and DFT finished it. No distortion of lower symmetry was looked for, except any that an order of spins or orbitals brings, so the crystal may be unstable against one.", "The values with spin–orbit coupling rest on a further run, with no atom moved. All the others leave it out.", "The hull is built from a list of measured and predicted phases of these elements, in the same method. Most of those were relaxed by a learned potential and then loosely by DFT, which in a few left the potential's cell as it was.", "In our tests the cohesive energies of 22 transition metals missed by 0.4 eV per atom on average, and a compound carries its elements' errors in proportion.", "A label such as O1 counts that element's sites, in the structure's order.", "The formation energy is relative to fcc Cu, hcp Sc (ferromagnetic in r²SCAN, unlike the real metal; the moments lower that metal by about 40 meV per Sc atom), bcc W and O₂ molecules.", "Our list of phases has no other structure of this formula, so none was compared.", "The relaxed crystal is itself among the listed phases, one from the Materials Project.", "r²SCAN binds monovalent Cu in oxides too weakly against divalent Cu and the metal, by about 0.1 eV for each Cu atom in our test against measurement. So it makes Cu₂O unstable against CuO and Cu, though the real one is stable.", "r²SCAN puts Cu's and Ag's filled d levels too high, so such a compound's gap is typically 0.8 to 1.5 eV too narrow, and can close."], "structure": {"cell": {"a": 9.523, "b": 11.581, "c": 4.95, "beta": 91}, "sites": [["Cu", "4e", 0, 0.1609, 0.25], ["Sc", "4e", 0, 0.6629, 0.25], ["W", "8f", 0.2418, 0.0887, 0.7469], ["O", "8f", 0.1192, 0.1901, 0.6022], ["O", "8f", 0.127, 0.3196, 0.0966], ["O", "8f", 0.1436, 0.4439, 0.5654], ["O", "8f", 0.1417, 0.0501, 0.0588]], "relaxed_in": "r²SCAN", "before_relaxation": {"source": "a calculated one from the Materials Project", "space_group": "C2/c", "cell": {"a": 9.649, "b": 11.665, "c": 5.085, "beta": 91.01}, "sites": [["Cu", "4e", 0, 0.1673, 0.25], ["Sc", "4e", 0, 0.6689, 0.25], ["W", "8f", 0.246, 0.0848, 0.7509], ["O", "8f", 0.1223, 0.1891, 0.6113], ["O", "8f", 0.1225, 0.3189, 0.0956], ["O", "8f", 0.1411, 0.4433, 0.5653], ["O", "8f", 0.1448, 0.052, 0.0685]]}}, "values": {"formation_energy_eV_per_atom": -2.428, "energy_above_hull_meV_per_atom": 1, "cohesive_energy_eV_per_atom": 6.31, "band_gap_eV": 0.95, "gap_is_direct": false, "least_direct_gap_eV": 1.09, "density_g_per_cm3": 7.35, "volume_Å3_per_atom": 11.37, "magnetic_order": "none", "formation_energy_with_spin_orbit_eV_per_atom": -2.418, "band_gap_with_spin_orbit_eV": 0.93, "least_direct_gap_with_spin_orbit_eV": 1.06, "dimensions_of_bonding": 3, "is_polar": false, "nearest_neighbours_Å": {"W–O": 1.8, "Sc–O": 2.07, "Cu–O": 2.09}, "neighbours": {"Cu": "6 O (2 at 2.09, 2 at 2.10 and 2 at 2.33 Å) [CuO₆ octahedron, uneven bonds, angles 76 to 105°]", "Sc": "6 O (2 at 2.07, 2 at 2.09 and 2 at 2.18 Å) [ScO₆ octahedron, angles 77 to 107°]", "W": "6 O at 1.80 to 2.20 Å [WO₆ octahedron, uneven bonds, angles 74 to 103°]", "O1 and O2": "1 W at 1.80 Å, 1 Cu at 2.09 to 2.33 Å and 1 Sc at 2.09 to 2.18 Å", "O3": "2 W at 1.94 and 2.20 Å and 1 Sc at 2.07 Å", "O4": "2 W at 1.88 and 2.08 Å and 1 Cu at 2.10 Å"}, "shortest_distances_of_other_pairs_Å": {"Cu–Sc": 3.21, "W–W": 3.22, "Cu–W": 3.44, "Sc–W": 3.57}, "lowest_mixture_of_other_formulas": [{"formula": "Sc2W3O12", "space_group": "Pbcn", "share_of_atoms": 0.708, "formation_energy_eV_per_atom": -2.795, "structure_is_from": "the Materials Project"}, {"formula": "WO3", "space_group": "Pbcn", "share_of_atoms": 0.167, "formation_energy_eV_per_atom": -2.313, "structure_is_from": "the Materials Project"}, {"formula": "CuO", "space_group": "C2/c", "share_of_atoms": 0.083, "formation_energy_eV_per_atom": -0.771, "structure_is_from": "the Materials Project"}, {"formula": "Cu", "share_of_atoms": 0.042}], "energy_above_that_mixture_meV_per_atom": 1}, "notes_on_the_results": {"notes": ["Through its 6 O, Cu shares edges with 2 Sc, and corners with 8 W. Through its 6 O, Sc shares edges with 2 Cu, and corners with 8 W. Through its 6 O, W shares edges with 2 W, and corners with 4 Cu and 4 Sc.", "No lower state came from starting with parallel or opposed spins.", "The band gap is indirect, from a point near k = (0.64, 0, 0.46) to a point near k = (0.75, 0, 0.09). The least direct gap lies at a point near k = (0.72, 0, 0.19). Here k is in the reciprocal axes of the conventional cell."]}, "run_times": {"relaxation_and_ground_state": ["The learned potential PET-MAD, first guess at the structure, which DFT may not use (24 atoms): 13 s on 4 vCPUs (AMD EPYC).", "r²SCAN single point, 4 runs (24 atoms): from 13 s (54 k-points, light settings) to 38 s (192 k-points) on 4 vCPUs, summing to 1.8 min.", "r²SCAN single point, 2 runs (24 atoms): 9 s (54 k-points, spin-polarised, light settings) and 22 s (144 k-points) on 16 vCPUs.", "r²SCAN relaxation (24 atoms, 72 k-points, 7 steps): 49 s on 4 vCPUs (Intel Xeon 6975P-C).", "r²SCAN single point with band energies (24 atoms, 96 k-points, bands at 156 k-points): 48 s on 16 vCPUs (Intel Xeon).", "r²SCAN single point with band energies (24 atoms, 96 k-points, bands at 39 k-points): 64 s on 4 vCPUs (Intel Xeon Platinum 8259CL).", "r²SCAN+SOC single point with band energies (24 atoms, 54 k-points, bands at 14 k-points): 65 s on 4 vCPUs (Intel Xeon 6975P-C).", "Together these used 41 vCPU-minutes."]}}